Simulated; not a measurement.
{"material": "HfO2, as a (111) film at -2% biaxial strain", "series": ["Fluorite oxides, in a cell of 32 formula units, as a (111) film at -2% strain: the host changes", "HfO2, in a cell of 32 formula units, as a film at -2% strain: the film's plane changes", "HfO2, in a cell of 32 formula units, as a (111) film: the strain changes"], "method": "Plane-wave PAW DFT in our DFT code, with static nuclei, in a neutral periodic cell of 32 formula units, Hf32O64. Structures were searched with the learned potential PET-MAD, which also proposed the steps, and relaxed on r²SCAN+rVV10's forces at the k-point (¼, ¼, ¼). Values in r²SCAN, PBEsol and LDA are each relaxed again in that functional, on its own lattice, and HSE06's are single points on the r²SCAN+rVV10 structures. Energies, gaps and charges are taken on four k-points that include Γ, after a search for lower electronic states, which also tries spin in the main method, and in the others if the gap is narrow. A gap is between the last filled and the first empty level there, a defect's included. The smooth cutoff is centred at 570 eV, or 510 eV in HSE06. The film is a bulk cell with no surfaces, whose plane is held at this strain from the same composition's stress-free polar phase (positive is tensile). It can stretch and shear out of that plane. The polar phase's long axis is a, its polar and spacer layers alternate along b, and its polar axis is c. Space groups are those of the pure oxides. The starting state was tested for a plateau by relaxing its atoms further, towards 0.001 eV/Å, and then its cell if they moved, and any fall of over 0.5 meV per formula unit was kept. The reversed states and any minimum on a route weren't tested so. Coordinations are Hoppe's effective ones, with their weighted bond lengths. Uniform reversal is a climbing elastic band on which the rows of anions along c are held in step, as is the ions' net shift along a and b. The atoms are otherwise free. A barrier is its top over the starting state. That top wasn't tested for a second unstable direction, so a lower way may lie beside it. The polarisation is half the charge that a reversal moves along c, by Berry phases. Those phases, and the images' and the reversed state's energies, are at (¼, ¼, ¼). The steepest slope is the field along c at which the band's own path would run downhill throughout. Nothing is relaxed in a field, so it only estimates the intrinsic coercive field. Real films switch by nuclei and moving walls, at lower fields. The free path holds no atoms, and its barrier depends on the cell's size. It was searched with PET-MAD, on which its way between the saddles rests. The other methods have only the saddle that is highest in the main one.", "known_errors": ["The checks against measurements give mean differences, for r²SCAN+rVV10 unless another method is named. Our marks were set beforehand. A value's is in brackets, and changes between compositions or stresses have to be within 50% of their size, with 80% going the right way.", "The polarisation by the tetragonal route, against spontaneous ones inferred from Y-doped HfO2 films: 12% off on 3 values (mark 20%). This met our marks.", "That polarisation, against √3 times the remanent one of (111) HfO2 films with Ce, Y or Zr: 2.1 times as large on 5 values (mark 20%); the changes are 46% off; 2 of 2 go the right way. This missed our marks. A remanent value counts only the part of a film that is polar and switches.", "The steepest slope of a uniform reversal's energy against its polarisation, on the route where it's least, against the coercive fields along c of (111) HfO2 films with Ce, Y or Zr: 7.7 times as large on 5 values (mark 50%). This missed our marks. Films switch by nuclei and moving walls.", "Barriers have no measured values. Other dopants weren't checked, nor the effects of vacancies or strain.", "VASP's r²SCAN+rVV10 differs by 4% on 22 barriers (of 74 meV per formula unit on average).", "In undoped crystals, on 24 barriers (of 106 meV per formula unit on average), the differences from the RPA are 5% for r²SCAN+rVV10, 7% for r²SCAN, 5% for PBEsol, 9% for LDA and 12% for HSE06.", "The free path is searched twice, the second time harder, and the lower sound one is kept. ", "Our DFT code warns that the Berry phases' mesh is coarse, but 2×2×4 k-points changed 15 polarisations by 0.3% at most.", "Another quasi-random arrangement of the dopants changed 48 uniform barriers by 11% on average, and 37 meV per formula unit at most."], "starting_state": {"r²SCAN+rVV10": {"a_b_c_A": [5.183, 4.982, 5.011], "angles_deg": [88.5, 88.6, 88.6], "volume_per_cation_site_A3": 32.32, "by_element": {"Hf": {"coordination": 6.8, "bond_A": 2.117, "bader_charge_e": 2.73}, "O": {"coordination": 3.4, "bond_A": 2.116, "bader_charge_e": -1.36}}, "mean_anion_shifts_from_fluorite_A": {"tetragonal_along_a": 0.347, "polar_along_c": 0.299, "antipolar_along_c": 0.296}, "mean_stress_in_the_plane_GPa": -9.1}, "gap_eV": {"r²SCAN+rVV10": 4.98, "HSE06": 6.15}}, "uniform_reversal": {"by the tetragonal structure": {"motion": "The threefold oxygens go back through their fluorite sites, and the same layers end polar.", "barrier_meV_per_formula_unit": {"r²SCAN+rVV10": 70.5, "r²SCAN": 64.4, "PBEsol": 64.6, "LDA": 67.0, "HSE06": 55.2}, "polarisation_uC_per_cm2": {"r²SCAN+rVV10": 57.9, "r²SCAN": 56.1, "PBEsol": 58.3, "LDA": 60.7}, "steepest_slope_as_a_field_there_and_back_MV_per_cm": {"r²SCAN+rVV10": [15.7, 15.7], "r²SCAN": [13.5, 13.7], "PBEsol": [14.6, 14.5], "LDA": [16.5, 16.4]}, "reversed_state's_energy_meV_per_formula_unit": {"r²SCAN+rVV10": 0.0, "r²SCAN": 0.0, "PBEsol": 0.0, "LDA": 0.0}, "r²SCAN+rVV10": {"tetragonal_minimum": "yes", "polarisation_normal_to_the_film_uC_per_cm2": 34.6, "anions'_mean_travel_against_the_cations_A": 0.597, "effective_charge_of_an_anion_over_that_travel_e": -1.96, "images": {"charge_switched_uC_per_cm2": [0.0, 7.5, 15.6, 25.2, 36.1, 47.0, 57.8, 68.5, 79.6, 90.7, 100.3, 108.4, 115.9], "energy_meV_per_formula_unit": [0.0, 10.3, 34.8, 60.5, 70.6, 65.1, 60.0, 65.1, 70.8, 60.6, 35.1, 10.6, 0.0], "largest_force_left_eV_per_A": 0.03}}, "top": {"r²SCAN+rVV10": {"a_b_c_A": [5.218, 5.024, 5.045], "angles_deg": [87.6, 87.8, 87.8], "volume_per_cation_site_A3": 33.0, "by_element": {"Hf": {"coordination": 6.3, "bond_A": 2.112, "bader_charge_e": 2.73}, "O": {"coordination": 3.2, "bond_A": 2.112, "bader_charge_e": -1.37}}, "mean_anion_shifts_from_fluorite_A": {"tetragonal_along_a": 0.304, "polar_along_c": -0.106, "antipolar_along_c": -0.088}, "mean_stress_in_the_plane_GPa": -4.7}, "gap_eV": {"r²SCAN+rVV10": 5.34, "HSE06": 6.49}}}, "with the layers changing roles": {"motion": "The spacer layers turn polar as the polar ones turn into spacers. Halfway is the Pbcn structure, or the tetragonal one where the antipolar shift vanishes.", "barrier_meV_per_formula_unit": {"r²SCAN+rVV10": 69.9, "r²SCAN": 63.2, "PBEsol": 64.1, "LDA": 66.4, "HSE06": 54.7}, "polarisation_uC_per_cm2": {"r²SCAN+rVV10": 57.9, "r²SCAN": 56.1, "PBEsol": 58.3, "LDA": 60.7}, "steepest_slope_as_a_field_there_and_back_MV_per_cm": {"r²SCAN+rVV10": [15.5, 15.4], "r²SCAN": [12.9, 13.4], "PBEsol": [15.0, 15.1], "LDA": [16.0, 16.0]}, "reversed_state's_energy_meV_per_formula_unit": {"r²SCAN+rVV10": 0.0, "r²SCAN": 0.0, "PBEsol": 0.0, "LDA": 0.0}, "antipolar_shift_near_halfway_A": {"r²SCAN+rVV10": 0.0, "r²SCAN": 0.04, "PBEsol": 0.0, "LDA": 0.01}, "r²SCAN+rVV10": {"polarisation_normal_to_the_film_uC_per_cm2": 34.6, "anions'_mean_travel_against_the_cations_A": 0.597, "effective_charge_of_an_anion_over_that_travel_e": -1.96, "images": {"charge_switched_uC_per_cm2": [0.0, 1.3, 3.4, 7.4, 13.8, 23.2, 36.6, 42.7, 50.2, 58.9, 70.1, 80.0, 88.5, 96.0, 103.0, 109.6, 115.9], "energy_meV_per_formula_unit": [0.0, 0.4, 2.4, 10.0, 28.7, 55.7, 70.2, 68.2, 63.1, 60.1, 66.1, 70.2, 63.7, 46.9, 25.7, 7.7, 0.0], "largest_force_left_eV_per_A": 0.07}}, "top": {"r²SCAN+rVV10": {"a_b_c_A": [5.218, 5.024, 5.046], "angles_deg": [87.6, 87.8, 87.8], "volume_per_cation_site_A3": 33.0, "by_element": {"Hf": {"coordination": 6.3, "bond_A": 2.112, "bader_charge_e": 2.73}, "O": {"coordination": 3.2, "bond_A": 2.113, "bader_charge_e": -1.37}}, "mean_anion_shifts_from_fluorite_A": {"tetragonal_along_a": 0.304, "polar_along_c": 0.105, "antipolar_along_c": 0.087}, "mean_stress_in_the_plane_GPa": -4.6}, "gap_eV": {"r²SCAN+rVV10": 5.33, "HSE06": 6.49}}}, "across the cation planes": {"motion": "The threefold oxygens go on through a plane of cations, by the Pbcm structure. That moves charge the opposite way to the other two routes.", "barrier_meV_per_formula_unit": {"r²SCAN+rVV10": 151.6, "r²SCAN": 165.8, "PBEsol": 155.3, "LDA": 151.5, "HSE06": 179.3}, "polarisation_uC_per_cm2": {"r²SCAN+rVV10": 66.3, "r²SCAN": 67.5, "PBEsol": 66.0, "LDA": 65.7}, "steepest_slope_as_a_field_there_and_back_MV_per_cm": {"r²SCAN+rVV10": [16.5, 16.5], "r²SCAN": [17.5, 17.5], "PBEsol": [17.0, 17.0], "LDA": [17.2, 17.1]}, "reversed_state's_energy_meV_per_formula_unit": {"r²SCAN+rVV10": 0.0, "r²SCAN": 0.0, "PBEsol": 0.0, "LDA": 0.0}, "r²SCAN+rVV10": {"polarisation_normal_to_the_film_uC_per_cm2": 39.6, "anions'_mean_travel_against_the_cations_A": 0.655, "effective_charge_of_an_anion_over_that_travel_e": -2.04, "images": {"charge_switched_uC_per_cm2": [0.0, 7.6, 18.5, 33.1, 49.3, 66.2, 83.2, 99.6, 114.1, 125.0, 132.6], "energy_meV_per_formula_unit": [0.0, 9.3, 40.5, 89.0, 133.6, 151.6, 133.3, 88.2, 39.8, 9.0, 0.0], "largest_force_left_eV_per_A": 0.05}}, "top": {"r²SCAN+rVV10": {"a_b_c_A": [5.211, 4.953, 4.924], "angles_deg": [89.8, 89.2, 88.6], "volume_per_cation_site_A3": 31.76, "by_element": {"Hf": {"coordination": 6.1, "bond_A": 2.101, "bader_charge_e": 2.72}, "O": {"coordination": 3.0, "bond_A": 2.089, "bader_charge_e": -1.36}}, "mean_anion_shifts_from_fluorite_A": {"tetragonal_along_a": 0.373, "polar_along_c": 0.615, "antipolar_along_c": 0.615}, "mean_stress_in_the_plane_GPa": -6.3}, "gap_eV": {"r²SCAN+rVV10": 4.99, "HSE06": 5.98}}}}, "easiest_uniform_route": {"r²SCAN+rVV10": "with the layers changing roles or by the tetragonal structure (within 2 meV)", "r²SCAN": "with the layers changing roles or by the tetragonal structure (within 2 meV)", "PBEsol": "with the layers changing roles or by the tetragonal structure (within 2 meV)", "LDA": "with the layers changing roles or by the tetragonal structure (within 2 meV)", "HSE06": "with the layers changing roles or by the tetragonal structure (within 2 meV)"}, "lowest_free_path_found": {"search": "PET-MAD relaxed 14 paths, towards 3 reversed states. The one that was kept, by its r²SCAN+rVV10 top, began as the route across the cation planes, taken by single rows of oxygen. It has 8 high summits in PET-MAD, of which r²SCAN+rVV10 refined 2.", "barrier_meV_per_formula_unit": {"r²SCAN+rVV10": 29.3, "r²SCAN": 29.5, "PBEsol": 27.0, "LDA": 29.1, "HSE06": 28.5}, "PET-MAD": {"deepest_well_on_the_way_under_both_polar_states_meV_per_formula_unit": 22}, "r²SCAN+rVV10": {"barrier_eV_per_cell": 0.94, "barrier_over_the_lowest_uniform_one": 0.42, "rows_of_oxygen_at_the_top": {"under a fifth of the way": 0, "on their way": 4, "over four fifths of the way": 4}}, "top": {"r²SCAN+rVV10": {"a_b_c_A": [5.156, 5.009, 5.053], "angles_deg": [87.7, 88.4, 88.7], "volume_per_cation_site_A3": 32.58, "by_element": {"Hf": {"coordination": 6.7, "bond_A": 2.118, "bader_charge_e": 2.72}, "O": {"coordination": 3.4, "bond_A": 2.115, "bader_charge_e": -1.36}}, "mean_anion_shifts_from_fluorite_A": {"tetragonal_along_a": 0.309, "polar_along_c": 0.844, "antipolar_along_c": 0.844}, "mean_stress_in_the_plane_GPa": -6.0}, "gap_eV": {"r²SCAN+rVV10": 5.06, "HSE06": 6.23}}}, "changes": {"from": "HfO2, as a (111) film at 0% biaxial strain", "the barrier to uniform reversal by the tetragonal structure, in meV per formula unit": {"r²SCAN+rVV10": -15.7, "r²SCAN": -20.6, "PBEsol": -15.8, "LDA": -12.7, "HSE06": -25.8, "methods_agree_on_the_sign": "yes"}, "the barrier to uniform reversal with the layers changing roles, in meV per formula unit": "Not compared, as the two cases' bands pass by different structures halfway.", "the barrier to uniform reversal across the cation planes, in meV per formula unit": {"r²SCAN+rVV10": -19.5, "r²SCAN": -18.6, "PBEsol": -18.1, "LDA": -20.2, "HSE06": -21.0, "methods_agree_on_the_sign": "yes"}, "the barrier on the lowest free path found, in meV per formula unit": {"r²SCAN+rVV10": -33.1, "r²SCAN": -37.2, "PBEsol": -34.2, "LDA": -32.0, "methods_agree_on_the_sign": "yes"}, "the polarisation that reverses by the tetragonal structure, in μC/cm²": {"r²SCAN+rVV10": 4.0, "r²SCAN": 4.0, "PBEsol": 3.9, "LDA": 3.9, "methods_agree_on_the_sign": "yes"}, "the polarisation that reverses across the cation planes, in μC/cm²": {"r²SCAN+rVV10": -1.8, "r²SCAN": -1.8, "PBEsol": -1.7, "LDA": -1.7, "methods_agree_on_the_sign": "yes"}}, "r²SCAN+rVV10_structure_at_the_top_with_the_layers_changing_roles": {"cell_A": [[10.432, 0.208, 0.204], [0.179, 10.045, 0.204], [0.179, 0.208, 10.089]], "fractional_positions": {"Hf": "0.0047 0.9979 0.0102; 0.0047 0.9979 0.5102; 0.9914 0.2436 0.2580; 0.9914 0.2436 0.7580; 0.0047 0.4979 0.0102; 0.0047 0.4979 0.5102; 0.9914 0.7436 0.2580; 0.9914 0.7436 0.7580; 0.2455 0.0078 0.2656; 0.2455 0.0078 0.7656; 0.2585 0.2521 0.0182; 0.2585 0.2521 0.5182; 0.2455 0.5078 0.2656; 0.2455 0.5078 0.7656; 0.2585 0.7521 0.0182; 0.2585 0.7521 0.5182; 0.5047 0.9979 0.0102; 0.5047 0.9979 0.5102; 0.4914 0.2436 0.2580; 0.4914 0.2436 0.7580; 0.5047 0.4979 0.0102; 0.5047 0.4979 0.5102; 0.4914 0.7436 0.2580; 0.4914 0.7436 0.7580; 0.7455 0.0078 0.2656; 0.7455 0.0078 0.7656; 0.7585 0.2521 0.0182; 0.7585 0.2521 0.5182; 0.7455 0.5078 0.2656; 0.7455 0.5078 0.7656; 0.7585 0.7521 0.0182; 0.7585 0.7521 0.5182", "O": "0.1452 0.1322 0.1391; 0.1002 0.1326 0.3891; 0.1452 0.1322 0.6391; 0.1002 0.1326 0.8891; 0.0926 0.3860 0.1573; 0.1617 0.3890 0.4082; 0.0926 0.3860 0.6573; 0.1617 0.3890 0.9082; 0.1452 0.6322 0.1391; 0.1002 0.6326 0.3891; 0.1452 0.6322 0.6391; 0.1002 0.6326 0.8891; 0.0926 0.8860 0.1573; 0.1617 0.8890 0.4082; 0.0926 0.8860 0.6573; 0.1617 0.8890 0.9082; 0.3966 0.1183 0.1400; 0.3495 0.1190 0.3906; 0.3966 0.1183 0.6400; 0.3495 0.1190 0.8906; 0.3413 0.3654 0.1561; 0.4130 0.3626 0.4063; 0.3413 0.3654 0.6561; 0.4130 0.3626 0.9063; 0.3966 0.6183 0.1400; 0.3495 0.6190 0.3906; 0.3966 0.6183 0.6400; 0.3495 0.6190 0.8906; 0.3413 0.8654 0.1561; 0.4130 0.8626 0.4063; 0.3413 0.8654 0.6561; 0.4130 0.8626 0.9063; 0.6452 0.1322 0.1391; 0.6002 0.1326 0.3891; 0.6452 0.1322 0.6391; 0.6002 0.1326 0.8891; 0.5927 0.3860 0.1573; 0.6617 0.3890 0.4082; 0.5927 0.3860 0.6573; 0.6617 0.3890 0.9082; 0.6452 0.6322 0.1391; 0.6002 0.6326 0.3891; 0.6452 0.6322 0.6391; 0.6002 0.6326 0.8891; 0.5927 0.8860 0.1573; 0.6617 0.8890 0.4082; 0.5927 0.8860 0.6573; 0.6617 0.8890 0.9082; 0.8966 0.1183 0.1400; 0.8495 0.1190 0.3906; 0.8966 0.1183 0.6400; 0.8495 0.1190 0.8906; 0.8413 0.3654 0.1561; 0.9130 0.3626 0.4063; 0.8413 0.3654 0.6561; 0.9130 0.3626 0.9063; 0.8966 0.6183 0.1400; 0.8495 0.6190 0.3906; 0.8966 0.6183 0.6400; 0.8495 0.6190 0.8906; 0.8413 0.8654 0.1561; 0.9130 0.8626 0.4063; 0.8413 0.8654 0.6561; 0.9130 0.8626 0.9063"}}, "run_times": ["tighter r²SCAN+rVV10 relaxations of the phases in our DFT code, 5 runs (96 atoms): 50 to 191 s each on 8 vCPUs (AMD EPYC, Intel Xeon).", "one route's r²SCAN+rVV10 relaxations and elastic bands in our DFT code, with starts and steps from PET-MAD, 3 runs (96 atoms): 800 to 2,474 s each on 4 vCPUs (AMD EPYC).", "a search for paths with PET-MAD, and its r²SCAN+rVV10 saddles in our DFT code (96 atoms): 1,290 s on 8 vCPUs (AMD EPYC).", "a search for paths with PET-MAD, and its r²SCAN+rVV10 saddles in our DFT code (96 atoms): 1,735 s on 16 vCPUs (AMD EPYC).", "r²SCAN+rVV10 single points in our DFT code, with a search for lower electronic states and Bader charges (96 atoms): 1,551 s on 8 vCPUs (AMD EPYC).", "the phases, bands and saddle relaxed again in r²SCAN, in our DFT code, with steps from PET-MAD (96 atoms): 3,285 s on 4 vCPUs (AMD EPYC).", "tighter r²SCAN relaxations of the phases in our DFT code (96 atoms): 401 s on 8 vCPUs (Intel Xeon).", "r²SCAN single points in our DFT code, with a search for lower electronic states (96 atoms): 519 s on 8 vCPUs (AMD EPYC).", "the phases, bands and saddle relaxed again in PBEsol, in our DFT code, with steps from PET-MAD (96 atoms): 2,008 s on 4 vCPUs (AMD EPYC).", "tighter PBEsol relaxations of the phases in our DFT code (96 atoms): 137 s on 8 vCPUs (AMD EPYC).", "PBEsol single points in our DFT code, with a search for lower electronic states (96 atoms): 144 s on 8 vCPUs (AMD EPYC).", "the phases, bands and saddle relaxed again in LDA, in our DFT code, with steps from PET-MAD (96 atoms): 2,486 s on 4 vCPUs (AMD EPYC).", "tighter LDA relaxations of the phases in our DFT code (96 atoms): 283 s on 8 vCPUs (Intel Xeon).", "LDA single points in our DFT code, with a search for lower electronic states (96 atoms): 151 s on 8 vCPUs (AMD EPYC).", "HSE06 single points in our DFT code, with a search for lower electronic states (96 atoms): 70 s on one H200.", "r²SCAN+rVV10 single points in our DFT code, with a search for lower electronic states and Berry phases (96 atoms): 1,802 s on 8 vCPUs (AMD EPYC).", "r²SCAN single points in our DFT code, with a search for lower electronic states and Berry phases (96 atoms): 1,686 s on 8 vCPUs (AMD EPYC).", "PBEsol single points in our DFT code, with a search for lower electronic states and Berry phases (96 atoms): 438 s on 8 vCPUs (AMD EPYC).", "LDA single points in our DFT code, with a search for lower electronic states and Berry phases (96 atoms): 438 s on 8 vCPUs (AMD EPYC)."]}